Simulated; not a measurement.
{"formula": "SrPdAu2", "space_group": "R-3m", "property": "plasma frequency and Fermi velocity", "method": {"name": "r²SCAN", "program": "The DFT code and BoltzTraP2 26.3.1", "known_error": "In our tests on 28 metals, its plasma frequencies missed the measured ones by 13% in the median and were mostly too high, most of all in the magnets Fe and FeSn, at 1.7 and 2.6 times the measured."}, "notes": ["BoltzTraP2 interpolated the bands from 1794 irreducible k-points. The sums over the Fermi surface are at 300 K, without spin–orbit coupling. The plasma frequency is Drude's, unscreened. All electrons are taken to have one mean free path λ, which isn't calculated. Correlations that make electrons heavier are left out."], "structure": {"cell": {"a": 5.636, "c": 27.504}, "sites": [["Sr", "3a", 0, 0, 0], ["Sr", "6c", 0, 0, 0.1412], ["Pd", "3b", 0, 0, 0.5], ["Pd", "6c", 0, 0, 0.3327], ["Au", "18h", 0.1659, 0.8341, 0.2506]], "relaxed_in": "r²SCAN", "starting_structure": "a calculated one from the Alexandria database"}, "values": {"plasma_frequency_eV": 4.19, "rms_fermi_velocity_1e5_m_per_s": 6.85, "resistivity_times_mean_free_path_1e-16_ohm_m2": 20.5, "lowest_plasma_frequency_eV": 3.69, "highest_plasma_frequency_eV": 4.41, "resistivity_times_mean_free_path_along_best_axis_1e-16_ohm_m2": 19.8, "resistivity_times_mean_free_path_along_worst_axis_1e-16_ohm_m2": 21.9}, "ground_state": {"method": "r²SCAN", "program": "dft", "energy_above_hull_meV_per_atom": 33, "magnetic_order": "none"}, "notes_on_the_results": {"notes": ["The plasma frequency is 4.41 eV in the ab plane and 3.69 along c, with a root mean square of 4.19. On their own k-mesh, these sums have 0.30 states per eV and atom at the Fermi level.", "The resistivity times λ is 19.8 × 10⁻¹⁶ Ω m² in the ab plane and 21.9 along c, with a harmonic mean of 20.5."]}, "run_times": {"this_property": ["r²SCAN single point with band energies (12 atoms, 196 k-points, bands at 40 k-points): 27 s on 4 vCPUs (AMD EPYC).", "r²SCAN single point with band energies, 9 runs (12 atoms, 196 k-points): from 17 s (bands at 98 k-points) to 44 s (bands at 320 k-points) on 16 vCPUs (AMD EPYC), summing to 4.7 min.", "BoltzTraP2, band interpolation and Boltzmann transport, 5 runs (12 atoms, 5 bands): from 5 s (40 irreducible k-points) to 19 s (1,794 irreducible k-points) on 4 vCPUs (AMD EPYC), summing to 45 s.", "Together these used 81 vCPU-minutes."]}}